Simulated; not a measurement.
{"formula": "KI", "space_group": "Fm-3m", "property": "sound speeds, the Debye temperature, and rough estimates of the thermal conductivity", "method": {"name": "Christoffel's equation for sound, starting from the crystal as relaxed in vdW-DF2", "program": "VASP 6.6.1", "run_in": "vdW-DF2", "by_quantity": ["Debye temperature, longitudinal speed of sound, transverse speed of sound: vdW-DF2, from the elastic constants"], "in_general": "The elastic constants, from strained cells in the ground state's own method, give the speeds and the Debye temperature. Cahill's model gives the conductivity of a glass, and Slack's formula a rough one for the crystal, with no scattering calculated and the anharmonicity guessed from Poisson's ratio. In our test on 51 measured crystals, with r²SCAN's elastic constants, Slack's was typically off by a factor of 2.6, either way. The ground state's own program gives the stresses. Our own scripts fit the elastic constants to them, and apply the published formulas."}, "structure": {"cell": {"a": 7.163}, "sites": [["K", "4a", 0, 0, 0], ["I", "4b", 0.5, 0.5, 0.5]], "relaxed_in": "vdW-DF2", "starting_structure": "a measured one from the Crystallography Open Database"}, "values": {"longitudinal_sound_speed_of_a_polycrystal_in_km/s": 2.7, "shear_sound_speed_of_a_polycrystal_in_km/s": 1.49, "Debye_mean_of_the_sound_speeds_in_km/s": 1.59, "highest_sound_speed_in_any_direction_in_km/s": 3.24, "lowest_sound_speed_in_any_direction_in_km/s": 1.14, "acoustic_impedance_of_a_polycrystal_in_MRayl": 8.1, "Debye_temperature_from_the_elastic_constants_in_K": 132, "least_lattice_thermal_conductivity_at_300_K_by_Cahill's_model_in_W/(m_K)": 0.24, "lattice_thermal_conductivity_at_300_K_by_Slack's_formula_in_W/(m_K)": 1.7}, "notes_on_the_results": {"notes": ["Sound, from the elastic constants by VASP's vdW-DF2: in a polycrystal 2.70 km/s lengthwise and 1.49 in shear, from a bulk modulus of 12.9 GPa, a shear modulus of 6.7 GPa and a density of 3.00 g/cm³. Its acoustic impedance is 8.1 MRayl.", "The three waves' speeds in km/s are 3.24, 1.14 and 1.14 along a. Over all directions they range from 1.14 to 3.24.", "Debye temperature: 132 K, from a mean speed of 1.59 km/s, which is over the single crystal's directions and weights the slowest waves most.", "Cahill's model gives 0.24 W/(m K) at 300 K for the conductivity that its lattice would have as a glass, which is roughly the least that it could have.", "Slack's formula gives 1.7 W/(m K) at 300 K, for 2 atoms in the primitive cell and a Grüneisen parameter of 1.65, which is only guessed from Poisson's ratio, 0.28. No scattering of phonons was calculated."]}, "run_times": {"this_calculation": ["The learned potential PET-OMat, finite-difference Hessian to precondition DFT's relaxation, 2 runs (2 atoms): 1 s each on 4 vCPUs (AMD EPYC).", "VASP, vdW-DF2 relaxation in a fixed cell for the elastic constants, 2 runs (2 atoms, 6×6×6 k-mesh, 1 step): 15 to 17 s each on 16 vCPUs (AMD EPYC).", "Together these used 8.7 vCPU-minutes."]}}